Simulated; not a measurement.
{"formula": "Ca5Mg6", "space_group": "C2/m", "property": "relaxed structure and formation energy", "method": {"name": "r²SCAN", "program": "dft", "known_error": "On alloys and other crystals with few anions or none in our tests, it missed measured formation enthalpies by 0.05 eV per atom and volumes by 1.5% on average. Its competing phases and elements may have used any of our builds. Put on one zero, their energies agreed within 0.13 meV per atom in nine of ten, but about one magnetic run in fifty ended in another state."}, "notes": ["A learned potential took the relaxation's first steps, and DFT finished it. No distortion of lower symmetry was looked for, except any that an order of spins or orbitals brings, so the crystal may be unstable against one.", "The hull is built from a list of measured and predicted phases of these elements, in the same method. Most of those were relaxed by a learned potential and then loosely by DFT, which in a few left the potential's cell as it was.", "The states at the Fermi level are averaged over about 0.1 eV.", "A label such as Ca1 counts that element's sites, in the structure's order.", "The formation energy is relative to fcc Ca and hcp Mg.", "Our list of phases has no other structure of this formula, so none was compared."], "values": {"formation_energy_eV_per_atom": -0.042, "energy_above_hull_meV_per_atom": 66, "cohesive_energy_eV_per_atom": 1.92, "band_gap_eV": 0.0, "states_at_fermi_level_per_eV_per_atom": 0.64, "unenhanced_sommerfeld_coefficient_mJ_per_K2_per_mol_of_atoms": 1.51, "density_g_per_cm3": 1.71, "volume_Å3_per_atom": 30.65, "magnetic_order": "none", "dimensions_of_bonding": 3, "is_polar": false, "nearest_neighbours_Å": {"Mg–Mg": 3.06, "Ca–Mg": 3.27}, "neighbours": {"Ca1": "10 Mg at 3.38 to 3.78 Å and 4 Ca at 3.82 Å", "Ca2": "6 Mg (5 at 3.27 to 3.45 and 1 at 3.95 Å) and 6 Ca at 3.63 to 3.87 Å", "Ca3": "8 Mg at 3.46 to 3.71 Å and 6 Ca (4 at 3.82, 1 at 3.85 and 1 at 3.87 Å)", "Mg1": "4 Mg (1 at 3.06, 1 at 3.12 and 2 at 3.16 Å) and 5 Ca at 3.45 to 3.78 Å", "Mg2": "1 Mg at 3.06 Å and 8 Ca at 3.27 to 3.95 Å [2 more Mg at 3.77 Å]", "Mg3": "3 Mg (1 at 3.15 and 2 at 3.16 Å) and 6 Ca at 3.45 to 3.71 Å"}, "lowest_mixture_of_other_formulas": [{"formula": "CaMg2", "space_group": "P6_3/mmc", "share_of_atoms": 0.818, "formation_energy_eV_per_atom": -0.131, "structure_is_from": "the Materials Project"}, {"formula": "Ca", "share_of_atoms": 0.182}], "energy_above_that_mixture_meV_per_atom": 66}, "structure": {"cell": {"a": 18.504, "b": 5.535, "c": 6.583, "beta": 90.78}, "sites": [["Ca", "2a", 0, 0, 0], ["Ca", "4i", 0.2615, 0, 0.3246], ["Ca", "4i", 0.3706, 0, 0.8267], ["Mg", "4i", 0.084, 0, 0.4801], ["Mg", "4i", 0.1759, 0, 0.8706], ["Mg", "4i", 0.4477, 0, 0.3087]], "relaxed_in": "r²SCAN", "before_relaxation": {"source": "a calculated one from the Alexandria database", "space_group": "C2/m", "cell": {"a": 18.451, "b": 5.544, "c": 6.574, "beta": 90.54}, "sites": [["Ca", "2a", 0, 0, 0], ["Ca", "4i", 0.2624, 0, 0.3267], ["Ca", "4i", 0.3706, 0, 0.8253], ["Mg", "4i", 0.085, 0, 0.479], ["Mg", "4i", 0.1769, 0, 0.8747], ["Mg", "4i", 0.4477, 0, 0.307]]}}, "notes_on_the_results": {"notes": ["The relaxed crystal is itself among the listed phases, one from Alexandria.", "No lower state came from starting with parallel or opposed spins."]}, "run_times": {"relaxation_and_ground_state": ["The learned potential PET-MAD, first guess at the structure, which DFT may not use (11 atoms): 17 s on 4 vCPUs (AMD EPYC).", "r²SCAN single point, 2 runs (11 atoms): 11 s (120 k-points, light settings) and 25 s (32 k-points, spin-polarised) on 4 vCPUs (AMD EPYC).", "r²SCAN single point, 8 runs (11 atoms): from 8 s to 25 s (both of those: 120 k-points, spin-polarised, light settings) on 16 vCPUs (AMD EPYC), summing to 1.8 min.", "r²SCAN relaxation (11 atoms, 120 k-points, 5 steps): 11 s on 16 vCPUs (AMD EPYC).", "r²SCAN single point with band energies (11 atoms, 144 k-points, bands at 209 k-points): 15 s on 16 vCPUs (AMD EPYC).", "Together these used 40 vCPU-minutes."]}}